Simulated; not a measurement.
{"formula": "La3CuSiSe7", "space_group": "P6_3", "property": "point defect", "of": {"defect": "Cu on La's site"}, "method": {"name": "HSE06 supercell at one k-point, with the atoms held where r²SCAN+rVV10 left them after a search in PBEsol, and corrected for its size", "program": "VASP 6.6.1, with our DFT code for the band gap and the permittivities, and pydefect 0.10.1 for the correction", "known_error": "This sort of defect wasn't checked systematically, but donors' levels deeper than 0.1 eV were 0.3 eV from measured ones on average, and anion vacancies' 0.5 eV; it binds localised holes less deeply than our study in r²SCAN, by up to 2 eV in the widest gaps."}, "notes": ["Charges from 0 to −4 were calculated, in a supercell of 48 atoms whose images lie 10.7 Å apart. There, at one mean-value k-point, away from Γ, VASP relaxed 16 defect structures with PBEsol, and then, with r²SCAN+rVV10, the best at each charge that the defect held. A relaxation stops, often at its first step in the second functional, once it is predicted to gain under 4 meV more in the first or 8 meV in the second, and that gain is counted. One that runs out of steps may have up to 50 meV left. The size correction (after Kumagai and Oba) uses a static permittivity of 14.6 to 15.7 by axis.", "VASP then ran HSE06 on four of the defect's structures and on the perfect cell, with the atoms held. Those are the states that were stable in r²SCAN or might become so, with any other spin that lay lowest in PBEsol but that neither of the two could hold, and the hybrid hasn't tested any other charge. The valence-band top is the perfect cell's highest level, moved by r²SCAN's step from its k-point to the true top, and the gap of 2.3 eV is HSE06's by our DFT code.", "Each charge's spin was chosen at a k-point that splits degenerate levels, and in PBEsol unless another came close there, so a higher one may be the true one. Only the nearest neighbours are listed, so longer bonds may be left out.", "The remaining notes are on the crystal's structure and ground state.", "r²SCAN+rVV10 puts Cu's and Ag's filled d levels too high, so such a compound's gap is typically 0.6 to 1.1 eV too narrow, and can close."], "values": {"host_band_gap_eV": 2.27, "stable_charges": [0, -1, -2], "further_charges_may_be_stable": true, "transition_levels": [{"charges": "0/-1", "above_valence_band_eV": 0.21, "below_conduction_band_eV": 2.07}, {"charges": "-1/-2", "above_valence_band_eV": 0.77, "below_conduction_band_eV": 1.51}]}, "structure": {"cell": {"a": 10.713, "c": 6.099}, "sites": [["La", "6c", 0.1281, 0.3565, 0], ["Cu", "2a", 0, 0, 0.4748], ["Si", "2b", "1/3", "2/3", 0.5874], ["Se", "2b", "1/3", "2/3", 0.2191], ["Se", "6c", 0.0899, 0.2516, 0.4855], ["Se", "6c", 0.1079, 0.5837, 0.7292]], "relaxed_in": "r²SCAN+rVV10", "starting_structure": "a calculated one from the Materials Project"}, "ground_state": {"method": "r²SCAN+rVV10", "program": "our DFT code", "energy_above_hull_meV_per_atom": 0, "magnetic_order": "none"}, "notes_on_the_results": {"notes": ["As the Fermi level rises through the gap, the defect's charge goes from 0 to −1, then −2. (0/−1) lies 0.21 eV above the valence-band top and 2.07 eV below the conduction-band bottom. (−1/−2) lies 0.77 eV above the valence-band top and 1.51 eV below the conduction-band bottom. No positive state was found to be stable in the gap.", "Counting from the valence-band top, the study from r²SCAN+rVV10's energies, in the same gap, has (0/−1) unsettled at 0.49 eV; (−1/−2) at 0.81 eV. That study's energy at a charge of −1 isn't plain r²SCAN's, whose self-interaction tends to spread a carrier. The trapped hole's energy is taken from its orbital, as calculated in the same structure without that carrier.", "At a charge of −2, it has 3 Se at 2.30 to 2.41 Å and 1 Cu at 2.40 Å, where La had 8 Se at 2.98 to 3.29 Å and 1 Cu at 3.35 Å (of which 5 Se are now 3.65 to 5.06 Å away), and lies 1.9 Å off the site. At a charge of −1, with one unpaired electron and 45% of the atoms' spin on one Cu, it has 4 Se at 2.48 to 2.66 Å, where La had 8 Se at 2.98 to 3.29 Å and 1 Cu at 3.35 Å (of which 1 Cu is now 3.82 Å away and 4 Se are now 3.85 to 4.32 Å away), and lies 1.4 Å off the site. At a charge of 0, it has 4 Se at 2.44 to 2.61 Å, where La had 8 Se at 2.98 to 3.29 Å and 1 Cu at 3.35 Å (of which 1 Cu is now 3.79 Å away and 4 Se are now 3.82 to 4.30 Å away), and lies 1.4 Å off the site.", "With self-interaction taken out, the study in r²SCAN traps a hole 0.81 eV from the valence-band top, at a charge of −1. Methods can differ by half an eV or more on such a carrier, even on one structure.", "Where Cu has a partly filled d or f shell, its levels are less sure, since its structures and spins come from semilocal functionals, and a hybrid too can misplace such a shell. Much of the conduction-band bottom lies on La, whose 4f levels r²SCAN+rVV10 misplaces, so the defect's levels are less sure than usual. No run was made at a positive charge, since the search stops where PBEsol shows no level of the defect's own for more holes, so such a state isn't ruled out."]}, "run_times": {"this_property": ["Our DFT code, r²SCAN single point (24 atoms, 36 k-points): 43 s on 4 vCPUs (AMD EPYC).", "Our DFT code, r²SCAN single point (24 atoms, 96 k-points): 17 s on 16 vCPUs (AMD EPYC).", "Our DFT code, r²SCAN single point with band energies, 2 runs (24 atoms, 36 k-points): 35 s (bands at 37 k-points) and 36 s (bands at 27 k-points) on 16 vCPUs (AMD EPYC).", "Our DFT code, HSE06 single point with band energies (24 atoms, 36 k-points, bands at 3 k-points): 6.8 min on 32 vCPUs (AMD EPYC).", "Our DFT code, r²SCAN single point with band energies (24 atoms, 45 k-points, bands at 4 k-points): 44 s on 4 vCPUs (AMD EPYC).", "Our DFT code, r²SCAN DFPT Γ-point phonons, permittivity and Born charges with their ground state (24 atoms, 45 k-points, further k-points of its own for the field's response): 3.4 min on 16 vCPUs (AMD EPYC).", "pydefect, finite-size charge corrections, 23 runs: 2 to 4 s each on 4 vCPUs (AMD EPYC), summing to 54 s.", "Its runs, timed or not, include those on the perfect crystal, and the semilocal search for the defect's structures."]}}